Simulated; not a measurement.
{"formula": "Ag2CdGeS4", "space_group": "Pna2_1", "property": "band gap under pressure", "method": {"name": "r²SCAN, from cells of slightly less and more volume with the shape and atoms relaxed, at 0 K", "program": "dft", "known_error": "In our tests of r²SCAN on nine mostly stiff crystals without moments, the gap's dE/d ln V was on average 1.0 eV from the measured one and its dE/dP 7 meV per GPa, though a soft crystal's error per GPa can be many times that."}, "notes": ["The remaining notes are on the crystal's structure and ground state.", "r²SCAN puts Cu's and Ag's filled d levels too high, so such a compound's gap is typically 0.6 to 1.1 eV too narrow, and can close."], "structure": {"cell": {"a": 13.821, "b": 8.041, "c": 6.639}, "sites": [["Ag", "4a", 0.0758, 0.2413, 0], ["Ag", "4a", 0.1604, 0.9995, 0.482], ["Cd", "4a", 0.1583, 0.4877, 0.4908], ["Ge", "4a", 0.0902, 0.7424, 0.9971], ["S", "4a", 0.0606, 0.2417, 0.615], ["S", "4a", 0.092, 0.7455, 0.6621], ["S", "4a", 0.164, 0.5132, 0.1074], ["S", "4a", 0.1648, 0.973, 0.1041]], "relaxed_in": "r²SCAN", "starting_structure": "a calculated one from the Materials Project"}, "values": {"gap_slope_with_pressure_meV_per_GPa": 40.0, "gap_slope_with_log_volume_eV": -2.33, "least_direct_gap_slope_with_log_volume_eV": -2.33, "hydrostatic_bulk_modulus_GPa": 58.3}, "ground_state": {"method": "r²SCAN", "program": "dft", "energy_above_hull_meV_per_atom": 0, "band_gap_eV": 1.32, "magnetic_order": "none"}, "notes_on_the_results": {"notes": ["With 2% less and more volume (steps of 0.02 in ln V), and the shape and atoms relaxed, the pressure changes by +1.22 and −1.11 GPa, which is a bulk modulus of 58.3 GPa. Each 1% of volume changes a by 0.30%, b by 0.43% and c by 0.27%.", "The r²SCAN gap changes by +49 meV when squeezed and by −44 meV when stretched, so dE/d ln V is −2.33 eV and dE/dP is 40.0 meV per GPa.", "The gap stays direct, so the least direct gap has nearly the same slope."]}, "run_times": {"this_property": ["r²SCAN relaxation in a fixed cell, 6 runs (32 atoms, 60 k-points): from 59 s (2 steps) to 2.0 min (5 steps) on 16 vCPUs (AMD EPYC), summing to 8.9 min.", "r²SCAN single point with band energies, 3 runs (32 atoms, 18 k-points, bands at 33 k-points): 40 to 48 s each on 16 vCPUs (AMD EPYC), summing to 2.2 min.", "Together these used 3.0 vCPU-hours."]}}